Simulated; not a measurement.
{"formula": "Pu(OH)2Cl", "space_group": "P2_1/m", "property": "magnetic ground state among collinear orders", "method": {"name": "r²SCAN", "program": "dft", "known_error": "On compounds of Ce, Yb and the actinides in our tests, it told rightly whether a magnet has a net moment or is an antiferromagnet in 29 of 41, and gave moments to 30 of 43 that have no magnetic order."}, "notes": ["The moments are spins alone, and a site's is that within a sphere whose radius is about 0.4 of its atom's shortest bond.", "The values with spin–orbit coupling rest on a further run, with no atom moved and the spins started along c. All the others leave it out. A small change in an actinide's spin doesn't show that the coupling matters little.", "A partly filled 5f shell has several states in r²SCAN, and a calculation can end in one that is up to 0.1 eV per atom above the lowest, with another gap and another ranking of the magnetic orders.", "The moments on plutonium are the spins alone, without the orbital moment, which opposes the spin and is usually as large or larger. The real moments on plutonium, and their order, may be quite different, or they may vanish. With five 5f electrons plutonium's real moment is about 1 μB at most, and with six it is zero, so a larger spin here doesn't mean a larger real moment.", "r²SCAN puts the filled 5f levels of plutonium too high and the empty ones too low, so the real gap may be much wider than r²SCAN's, as it was by 1.5 to 2 eV in our tests of three dioxides.", "The ground state's two gaps alone don't show whether spin–orbit coupling has inverted the bands.", "With spin–orbit coupling a gap in r²SCAN is usually too narrow, unless the bands are inverted, so it needn't be nearer the real one than the gap without."], "caution": "Some of these results are doubtful; see the notes after them.", "structure": {"cell": {"a": 6.196, "b": 3.901, "c": 6.851, "beta": 113.57}, "sites": [["Pu", "2e", 0.1835, 0.25, 0.3631], ["O", "2e", 0.0779, 0.25, 0.6647], ["O", "2e", 0.6041, 0.25, 0.425], ["H", "2e", 0.2065, 0.25, 0.8036], ["H", "2e", 0.615, 0.25, 0.2882], ["Cl", "2e", 0.7437, 0.25, 0.9447]], "relaxed_in": "r²SCAN", "starting_structure": "a calculated one from the Open Quantum Materials Database"}, "values": {"magnetic_order": "antiferromagnetic", "kind_of_order_is_decided_in_this_method": false, "net_moment_μB_per_formula_unit": 0.0, "site_moments_μB": {"Pu": [4.48, -4.48]}, "with_spin_orbit": {"sizes_of_spin_moments_μB": {"Pu": 4.31}}, "without_it_on_the_same_k_points": {"sizes_of_spin_moments_μB": {"Pu": 4.48}}, "list_of_orders": [{"order": "the ground state's order (spins opposed in none of the Pu–Pu pairs at 3.90 Å, all at 4.10 Å, none at 4.97 Å, none at 6.85 Å and all at 6.87 Å)", "energy_meV_per_magnetic_atom": -0.8}, {"order": "spins opposed in none of the Pu–Pu pairs at 3.90 Å, all at 4.10 Å, all at 4.97 Å, all at 6.85 Å and all at 6.87 Å", "energy_meV_per_magnetic_atom": -0.2}, {"order": "parallel spins", "energy_meV_per_magnetic_atom": 0}, {"order": "spins opposed in all of the Pu–Pu pairs at 3.90 Å, half at 4.10 Å, half at 4.97 Å, all at 6.85 Å and half at 6.87 Å", "energy_meV_per_magnetic_atom": 0.4}]}, "ground_state": {"method": "r²SCAN", "program": "dft", "energy_above_hull_meV_per_atom": 0}, "notes_on_the_results": {"notes": ["By their coarse meshes of k-points, the list's energies can be several meV off.", "The magnetic order is undecided, since the lowest states are too close to rank with confidence. One of them has a net moment of 5.0 μB per formula unit, and the values are for another. Spins are parallel out to 3.99 Å, and opposed in all of the Pu–Pu pairs at 4.10 Å and in none at 4.97 Å. The spins form alternating (102) layers, 2.4 Å apart.", "This is the lowest state found from 13 collinear starts. The list's distances and energies, per Pu, are from rougher runs with fewer k-points, on the structure relaxed from parallel spins. With the full k-points, and relaxed only where that promised a gain, this state lies 0.8 meV per Pu below parallel spins. Relaxing this order promised next to no gain, so its structure is the one to which the parallel start relaxed. The gap depends on the order: in r²SCAN and on the same k-points, another state, with a net moment of 5.0 μB per formula unit, has a gap that is 0.12 eV narrower. In the rougher runs, an opposed order at +0.4 meV per Pu has a gap in r²SCAN that is 0.26 eV wider than parallel spins'. The list leaves out further states, from +0.4 up."]}}